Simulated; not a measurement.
{"formula": "I", "space_group": "Cmce", "property": "the electronic and static permittivities, Born charges and optical vibrations at Γ", "method": {"name": "the dielectric response, starting from the crystal as relaxed in r²SCAN+D3", "program": "our DFT code", "run_in": "r²SCAN+D3", "as_run": ["Our DFT code calculated the response to a field and the vibrations at Γ by perturbation theory in r²SCAN+D3, for the relaxed crystal."], "by_quantity": ["birefringence: r²SCAN+D3, of the electrons alone, at long wavelengths; in size", "refractive index: r²SCAN+D3, of the electrons alone, at long wavelengths"], "in_general": "Perturbation theory gives the electronic permittivity and, except in most magnets, the Born charges. Where it can't take the ground state's functional, another stands in. Harmonic vibrations give the ions' part. Against measurements, r²SCAN's electronic permittivity was typically 5% off (HSE06's 2%), at worst 31% high or 66% low, and the top frequency 3%. Across 120 crystals, r²SCAN's static permittivity was typically 4% off below 20, and 21% above. Our DFT code gives the electrons' response and force constants. A repeat uses VASP. Our own scripts take slopes where runs give only forces or Berry phases, impose symmetry and sum rules, find the modes, and apply Gonze and Lee's formulas.", "caveats": ["In our tests r²SCAN's ε∞ was 7% above measurement in GaAs, but 29% in Cu₂O, whose band edge has d states."]}, "notes": ["Our DFT code calculated the response to a field and the vibrations at Γ by perturbation theory in r²SCAN+D3, for the relaxed crystal."], "caution": "Some of these results are doubtful; see the notes after them.", "structure": {"cell": {"a": 7.453, "b": 4.572, "c": 9.778}, "sites": [["I", "8f", 0, 0.1598, 0.1205]], "relaxed_in": "r²SCAN+D3", "starting_structure": "a measured one from the Crystallography Open Database"}, "values": {"electronic_permittivity": 10.16, "static_permittivity": null, "refractive_index": 3.187, "birefringence": 2.519, "lowest_optical_vibration_at_Γ_in_cm⁻¹": -34, "highest_vibration_at_Γ_without_the_longitudinal_shift_in_cm⁻¹": 175, "highest_vibration_at_Γ_with_the_longitudinal_shift_in_cm⁻¹": 175}, "notes_on_the_results": {"notes": ["Electronic permittivity ε∞, with the ions held: 3.13 along a, 8.96 along b and 18.39 along c, with a mean of 10.16. Well below the gap and above the vibrations, the mean gives a refractive index of 3.187, and the birefringence is 2.519. In r²SCAN+D3, whose gaps are usually too narrow, the least direct gap is only 1.34 eV, so the index and the figures that follow from it may be too large. In our tests r²SCAN's ε∞ was 7% above measurement in GaAs, but 29% in Cu₂O, whose band edge has d states.", "Born charges in e, as means over directions: I 0.00 (principal values −2.21, 0.00 and +2.21).", "The static permittivity is too unsure to count as a result. A vibration at Γ is imaginary, at 34i cm⁻¹, so in r²SCAN+D3 the crystal would distort, unless zero-point motion or heat holds it. The ions' response holds only at a minimum. Moving the atoms along the vibration at 34i cm⁻¹ would lower the space group to Cmc2_1. From the electrons and the real vibrations alone, the static permittivity would be 3.13 along a, 14.4 along b and 18.4 along c, with a mean of 12.0.", "Optical vibrations at Γ, without the longitudinal shift, in cm⁻¹: 34i*, 31, 39, 61, 65*, 80, 89, 161, 175. Those marked * are infrared-active. With the field that a long polar wave brings, the polar vibrations reach 82 cm⁻¹ at most, so the highest frequency is still the 175 of one that isn't polar."], "on_the_method": {"caveats": ["In r²SCAN+D3, whose gaps are usually too narrow, the least direct gap is only 1.34 eV, so the index and the figures that follow from it may be too large.", "The static permittivity is too unsure to count as a result. A vibration at Γ is imaginary, at 34i cm⁻¹, so in r²SCAN+D3 the crystal would distort, unless zero-point motion or heat holds it."]}}, "run_times": {"this_calculation": ["Our DFT code, r²SCAN+D3 DFPT Γ-point phonons, permittivity and Born charges with their ground state (4 atoms, 180 k-points, 320-point k-mesh for the field's response in a reduced basis): 3.3 min on 16 vCPUs (AMD EPYC).", "Our DFT code, r²SCAN+D3 DFPT Γ-point phonons with their ground state (4 atoms, 605 k-points): 2.7 min on 16 vCPUs (AMD EPYC).", "Together these used 96 vCPU-minutes."]}}